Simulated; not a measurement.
{"formula": "CsK2Sb", "space_group": "Fm-3m", "property": "electronic permittivity and Born charges", "method": {"name": "HSE06 perturbation theory, with the ions held, on the structure from r²SCAN+rVV10", "program": "dft", "known_error": "In our tests of HSE06 on 19 crystals without moments, the electronic permittivity was typically 2% from the measured one, and at worst 35% too low."}, "notes": ["The indices and the reflectance, at normal incidence, hold well below the gap and above the vibrations, and the polarisability is by Clausius and Mossotti's relation.", "The structure's stability wasn't tested in HSE06.", "The values leave out spin–orbit coupling.", "The remaining notes are on the crystal's structure and ground state.", "The gap in r²SCAN+rVV10 is typically 20 to 30% too narrow, by our tests.", "With spin–orbit coupling a gap in r²SCAN+rVV10 is usually too narrow, so it needn't be nearer the real one than the gap without."], "structure": {"cell": {"a": 8.547}, "sites": [["Cs", "4a", 0, 0, 0], ["K", "8c", 0.25, 0.25, 0.25], ["Sb", "4b", 0.5, 0.5, 0.5]], "relaxed_in": "r²SCAN+rVV10", "starting_structure": "a calculated one from the Materials Project"}, "values": {"electronic_permittivity": 6.11, "refractive_index": 2.47, "principal_refractive_indices": [2.471, 2.471, 2.471], "birefringence": 0.0, "reflectance_below_the_gap": 0.18, "electronic_polarisability_Å3_per_formula_unit": 23.5, "electronic_permittivity_tensor": [[6.11, 0, 0], [0, 6.11, 0], [0, 0, 6.11]], "born_charges_e": [{"site": "Cs", "mean": 1.16}, {"site": "K", "mean": 0.92}, {"site": "Sb", "mean": -3.01}]}, "measured": ["Measured: refractive index 3.19 (at 1064 nm).", "Measured: refractive index 2.34 (at 405 nm)."], "ground_state": {"method": "r²SCAN+rVV10", "program": "dft", "energy_above_hull_meV_per_atom": 0, "magnetic_order": "none"}, "run_times": {"this_property": ["HSE06 single point (4 atoms, 3×3×3 k-mesh): 7 s on 16 vCPUs (Intel Xeon).", "HSE06 DFPT permittivity and Born charges with their ground state (4 atoms, 3×3×3 k-mesh, 6×6×6 k-mesh for the field's response in a reduced basis, 8×8×8 k-mesh for the sum of the electric susceptibility, 2×2×2 k-mesh for the exact exchange in that response): 2.0 min on 16 vCPUs (Intel Xeon).", "Together these used 35 vCPU-minutes."]}}